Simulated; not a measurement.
{"formula": "YbAuAs", "space_group": "P6_3/mmc", "property": "band gap", "method": {"name": "HSE06, without phonons or spin–orbit coupling, but for the values that name the coupling", "program": "dft", "known_error": "In our tests HSE06 closed several narrow gaps, of up to 0.3 eV, and an optical one of 0.75 eV. A zero can also be false where the real crystal has a lower symmetry."}, "notes": ["The remaining notes are on the crystal's structure and ground state.", "r²SCAN binds trivalent Yb too weakly, by about 0.6 eV for each Yb atom beyond its usual error, and divalent YbCl₂ by 0.4, in our tests against measurement."], "caution": "The crystal's structure or ground state is in some doubt; see the notes after the results.", "structure": {"cell": {"a": 4.418, "c": 7.702}, "sites": [["Yb", "2a", 0, 0, 0], ["Au", "2c", "1/3", "2/3", 0.25], ["As", "2d", "1/3", "2/3", 0.75]], "relaxed_in": "r²SCAN", "starting_structure": "a calculated one from the Alexandria database"}, "values": {"band_gap_eV": 0.0, "band_gap_with_spin_orbit_eV": 0.0}, "ground_state": {"method": "r²SCAN", "program": "dft", "energy_above_hull_meV_per_atom": 17, "band_gap_eV": 0.0, "band_gap_with_spin_orbit_eV": 0.0, "magnetic_order": "none"}, "notes_on_the_results": {"notes": ["The valence and conduction bands overlap, by at least 0.28 eV.", "When HSE06 is made self-consistent with spin–orbit coupling, any gap is still under 0.05 eV.", "The remaining notes are on the crystal's structure and ground state.", "r²SCAN puts ytterbium's filled 4f states too high, which often closes a gap. In that functional the crystal's electrons nearly fill whole bands, so the real one may well be a semiconductor.", "Spin–orbit coupling takes the ground state's density of states at the Fermi level from 0.14 to 0.44 per eV per atom."]}, "run_times": {"this_property": ["HSE06 single point with band energies (6 atoms, 144 k-points, bands at 5 k-points): 70 s on 16 vCPUs (Intel Xeon).", "HSE06+SOC single point with band energies (6 atoms, 144 k-points, bands at 2 k-points): 2.6 min on 32 vCPUs (Intel Xeon).", "Together these used 1.7 vCPU-hours."]}}